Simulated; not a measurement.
{"material": "Nb₅Sb₄ on Si(110)", "family": "metallic compounds on silicon and germanium", "design": {"semiconductor": "Si", "face": "(110)", "contact": "Nb5Sb4"}, "name": "Nb₅Sb₄ on Si(110)", "semiconductor": "Si", "semiconductor_face": "(110)", "contact": "Nb5Sb4", "contact_structure": "relaxed from COD 1538078", "contact_space_group": "I4/m", "spin": "none, so any magnetic order is left out", "terminating_element": null, "segregated_element": null, "method": "Periodic cells of alternating semiconductor and contact, each with two interfaces and its own orientation of the contact, which takes the strain. The learned potential PET-MAD chose each cell's endings and arrangement. Our DFT code then relaxed all but the semiconductor's middle in r²SCAN (PAW, 480 eV). A barrier joins r²SCAN's Fermi level to the bulk's HSE06 band edges through the electrostatic potential in that middle, with spin–orbit coupling in the valence edge. It and the interface energy are means of the cell's two interfaces. The interface energy is against the bulk semiconductor and the strained contact, whose strain energy is the learned potential's, at the chemical potentials given, which are in the middle of any range that is left free, and against the pure element for any added atoms. That with no reservoir has each cell at the potentials that favour it least, of those that the two crystals allow. A relaxation has settled once its forces are under 0.12 eV/Å and the next step promises under 0.03 eV, or once they are under 0.35 eV/Å and two steps have gained under 0.03 eV.", "check_against_measurements": {"summary": "This method failed its comparison with measurements on such contacts. Against published barriers of 12 compound contacts on Si and Ge, half of them sputtered nitrides and most with one reading, it was 0.30 eV off (root mean square). The difference between two contacts was 0.36 eV off, which is worse than the 0.26 eV of predicting none, and had the right sign in only 7 of 18 pairs that differ by 0.2 eV or more. Three of the nitrides, including the worst miss, had an amorphous layer at the interface, which the calculation lacks, but it fails without them too. SiGe and interface energies are unchecked. So these values are this method's, and aren't known to be a real contact's.", "properties": {}}, "notes": ["with one cell, the barrier is that of the arrangement found, and another search could give a different one", "every interface is clean and at 0 K; the search lets the outer 3 to 4 Å of each crystal mix, which for a reactive metal can take up most or all of the contact, as that may be only 11 Å thick", "the search is short and can miss the lowest arrangement, and the barriers have no image lowering or band bending", "the k-mesh is shifted to leave out the zone's centre, so states at a band's very edge aren't sampled; a negative barrier means that the Fermi level lies in the band, and its size is rough", "VASP supplied the band edges' small steps from the k-mesh to the true extrema, and the spin–orbit shift"], "electron_barrier_eV": 0.49, "hole_barrier_eV": 0.63, "hse06_band_gap_eV": 1.12, "interface_energy_J_per_m2": 0.73, "interface_energy_with_no_reservoir_J_per_m2": 1.11, "values_are": "means over the cells", "cells_without_a_result": 0, "barrier_standard_error_eV": 0.14, "barrier_standard_error_is": "from the 0.14 eV by which such a contact's cells usually scatter", "chemical_potentials_against_the_elements_eV": {"Si": 0.0, "Nb": -0.33, "Sb": -0.41}, "cells": [{"contact_face": "(110)", "contact_strains_percent": [4.8, 1.1], "area_angstrom2": 83.7, "formula": "Nb42Sb24Si113", "electron_barrier_eV": 0.49, "hole_barrier_eV": 0.63, "interface_energy_J_per_m2": 0.73, "k_mesh": [4, 4, 1], "largest_force_eV_per_angstrom": 0.073, "relaxation_settled": true, "thickest_mixed_layer_angstrom": 0.8, "contact_atoms": 66, "contact_atoms_over_3.6_angstrom_from_the_semiconductors": 45, "structure_from_the_learned_potential": {"lattice_angstrom": [[7.693, 5.44, 0.0], [-7.693, 5.44, 0.0], [-2.032, -1.442, 43.6]], "species": ["Sb", "Sb", "Sb", "Nb", "Nb", "Nb", "Sb", "Sb", "Sb", "Nb", "Nb", "Nb", "Nb", "Nb", "Nb", "Nb", "Nb", "Nb", "Si", "Si", "Si", "Si", "Nb", "Si", "Si", "Si", "Nb", "Si", "Si", "Si", "Si", "Si", "Si", "Si", "Si", "Si", "Si", "Si", "Si", "Si", "Si", "Si", "Si", "Si", "Si", "Si", "Si", "Si", "Si", "Si", "Si", "Si", "Si", "Si", "Si", "Si", "Si", "Si", "Si", "Si", "Si", "Si", "Si", "Si", "Si", "Si", "Si", "Si", "Si", "Si", "Si", "Si", "Si", "Si", "Si", "Si", "Si", "Si", "Si", "Si", "Si", "Si", "Si", "Si", "Si", "Si", "Si", "Si", "Si", "Si", "Si", "Si", "Si", "Si", "Si", "Si", "Si", "Si", "Si", "Si", "Si", "Si", "Si", "Si", "Si", "Si", "Si", "Si", "Si", "Si", "Si", "Si", "Si", "Si", "Si", "Si", "Si", "Si", "Si", "Si", "Si", "Si", "Si", "Si", "Si", "Si", "Si", "Si", "Nb", "Si", "Si", "Si", "Si", "Si", "Nb", "Nb", "Nb", "Nb", "Nb", "Nb", "Nb", "Nb", "Nb", "Sb", "Sb", "Sb", "Nb", "Nb", "Nb", "Sb", "Sb", "Sb", "Sb", "Sb", "Sb", "Nb", "Nb", "Nb", "Sb", "Sb", "Sb", "Nb", "Nb", "Nb", "Nb", "Nb", "Nb", "Nb", "Nb", "Nb", "Sb", "Sb", "Sb", "Nb", "Nb", "Nb", "Sb", "Sb", "Sb"], "cartesian_positions_angstrom": [[-2.557, 1.88, -18.084], [-2.595, 5.518, -18.069], [5.133, 3.685, -18.023], [-0.35, 3.734, -17.791], [-0.368, 7.309, -17.755], [7.372, 5.493, -17.742], [1.809, 1.965, -17.336], [1.75, 9.027, -17.13], [1.75, 5.573, -17.125], [-3.332, 3.729, -16.056], [4.358, 5.521, -16.042], [-3.351, 7.26, -15.931], [-0.822, 1.874, -15.643], [-0.882, 5.499, -15.576], [-0.857, 9.124, -15.522], [-5.888, 5.618, -15.182], [1.74, 3.691, -15.009], [1.679, 7.326, -14.579], [4.469, 3.675, -14.271], [4.422, 7.394, -14.262], [-3.451, 5.336, -14.041], [-1.624, 7.178, -13.772], [-1.415, 3.593, -13.558], [0.771, 9.586, -13.515], [3.174, 5.478, -13.441], [0.771, 1.8, -13.429], [6.291, 5.703, -13.414], [0.484, 5.406, -13.313], [1.998, 8.177, -11.935], [-3.7, 4.092, -11.754], [-1.94, 8.121, -11.587], [3.797, 4.073, -11.579], [1.854, 2.709, -11.494], [-1.883, 2.469, -11.446], [-0.151, 9.59, -11.402], [0.035, 4.135, -11.341], [1.934, 6.886, -9.813], [-3.806, 5.374, -9.732], [-1.968, 6.811, -9.625], [3.816, 5.445, -9.629], [-5.713, 6.76, -9.617], [-0.001, 5.557, -9.542], [-7.655, 5.452, -9.513], [5.777, 6.742, -9.477], [1.948, 8.153, -7.783], [-3.838, 4.088, -7.741], [1.936, 2.707, -7.694], [-1.948, 8.176, -7.7], [0.029, 4.105, -7.679], [3.825, 4.099, -7.688], [-1.911, 2.757, -7.644], [0.015, 9.486, -7.654], [1.936, 6.82, -5.809], [-1.927, 6.8, -5.779], [-1.918, 1.36, -5.755], [1.925, 1.356, -5.766], [-3.849, 5.434, -5.791], [0.004, -0.005, -5.758], [0.014, 5.454, -5.759], [3.844, 5.449, -5.765], [-3.846, 4.08, -3.846], [0.0, 9.519, -3.846], [0.0, 4.08, -3.846], [3.846, 4.08, -3.846], [-1.923, 8.159, -3.846], [1.923, 2.72, -3.846], [1.923, 8.159, -3.846], [-1.923, 2.72, -3.846], [-1.923, 6.8, -1.923], [1.923, 1.36, -1.923], [1.923, 6.8, -1.923], [-1.923, 1.36, -1.923], [-7.693, 5.44, -1.923], [3.846, 5.44, -1.923], [-3.846, 5.44, -1.923], [0.0, 5.44, -1.923], [0.0, 9.519, 0.0], [3.846, 4.08, 0.0], [-3.846, 4.08, 0.0], [0.0, 4.08, 0.0], [1.923, 2.72, 0.0], [-1.923, 2.72, 0.0], [-1.923, 8.159, 0.0], [1.923, 8.159, 0.0], [1.923, 1.36, 1.923], [-1.923, 1.36, 1.923], [-1.923, 6.8, 1.923], [1.923, 6.8, 1.923], [3.846, 5.44, 1.923], [0.0, 5.44, 1.923], [-7.693, 5.44, 1.923], [-3.846, 5.44, 1.923], [3.846, 4.08, 3.846], [0.0, 4.08, 3.846], [0.0, 9.519, 3.846], [-3.846, 4.08, 3.846], [-1.923, 2.72, 3.846], [1.923, 8.159, 3.846], [1.923, 2.72, 3.846], [-1.923, 8.159, 3.846], [-1.896, 1.353, 5.767], [1.904, 6.816, 5.821], [1.913, 1.337, 5.737], [-1.929, 6.816, 5.791], [-0.012, 5.457, 5.784], [-3.848, 5.432, 5.749], [3.85, 5.47, 5.745], [-0.001, -0.033, 5.798], [-3.872, 3.964, 7.581], [1.939, 2.775, 7.58], [3.854, 4.095, 7.63], [-1.897, 2.709, 7.693], [0.009, 4.086, 7.708], [-0.006, 9.531, 7.771], [-1.927, 8.165, 7.741], [1.868, 8.107, 7.83], [-3.86, 5.379, 9.383], [-5.653, 6.875, 9.447], [3.797, 5.504, 9.48], [-1.896, 6.658, 9.598], [-1.939, 1.381, 9.636], [-7.584, 5.52, 9.7], [-0.002, 5.23, 9.773], [1.897, 6.861, 9.92], [-4.332, 4.29, 11.368], [2.602, 2.356, 11.526], [0.892, 9.515, 11.562], [3.675, 4.523, 11.559], [-0.307, 7.195, 11.622], [-2.34, 2.242, 11.822], [-1.755, 9.311, 11.882], [-2.632, 6.031, 12.048], [-0.385, 4.237, 12.013], [-0.414, 0.515, 12.322], [2.502, 7.736, 12.706], [-5.514, 5.878, 13.196], [1.94, 4.009, 13.326], [4.806, 5.803, 13.575], [-2.919, 4.028, 13.609], [-3.064, 7.853, 13.66], [-0.531, 5.912, 14.013], [-0.468, 2.351, 13.995], [-0.367, 9.424, 14.058], [2.156, 6.032, 15.169], [-5.502, 3.944, 15.249], [2.043, 2.239, 15.478], [-3.477, 5.888, 15.789], [4.225, 4.126, 15.82], [4.326, 7.654, 15.85], [-1.286, 7.708, 16.075], [6.527, 5.853, 16.059], [-1.243, 4.102, 16.087], [-4.598, 5.868, 18.351], [3.089, 7.695, 18.358], [3.07, 4.08, 18.361], [-2.377, 4.056, 18.646], [5.313, 5.89, 18.609], [-2.395, 7.704, 18.658], [-0.228, 9.505, 19.123], [-0.231, 5.89, 19.122], [-0.21, 2.249, 19.118], [-5.346, 4.075, 20.364], [2.344, 5.888, 20.365], [2.359, 2.246, 20.366], [-2.878, 2.263, 20.82], [4.812, 4.076, 20.829], [-2.884, 5.887, 20.839], [-0.427, 4.076, 21.281], [-0.432, 0.44, 21.285], [-0.432, 7.697, 21.294], [2.157, 4.065, 22.513], [-5.555, 5.883, 22.536], [2.154, 7.702, 22.515], [-3.374, 4.077, 23.018], [4.321, 5.888, 22.985], [-3.379, 7.687, 23.029], [-1.147, 2.27, 23.3], [-1.152, 9.504, 23.324], [-1.151, 5.881, 23.318]]}, "structure_relaxed_in_r2scan": {"lattice_angstrom": [[7.693, 5.44, 0.0], [-7.693, 5.44, 0.0], [-2.011, -1.451, 43.586]], "species": ["Sb", "Sb", "Sb", "Nb", "Nb", "Nb", "Sb", "Sb", "Sb", "Nb", "Nb", "Nb", "Nb", "Nb", "Nb", "Nb", "Nb", "Nb", "Si", "Si", "Si", "Si", "Nb", "Si", "Si", "Si", "Nb", "Si", "Si", "Si", "Si", "Si", "Si", "Si", "Si", "Si", "Si", "Si", "Si", "Si", "Si", "Si", "Si", "Si", "Si", "Si", "Si", "Si", "Si", "Si", "Si", "Si", "Si", "Si", "Si", "Si", "Si", "Si", "Si", "Si", "Si", "Si", "Si", "Si", "Si", "Si", "Si", "Si", "Si", "Si", "Si", "Si", "Si", "Si", "Si", "Si", "Si", "Si", "Si", "Si", "Si", "Si", "Si", "Si", "Si", "Si", "Si", "Si", "Si", "Si", "Si", "Si", "Si", "Si", "Si", "Si", "Si", "Si", "Si", "Si", "Si", "Si", "Si", "Si", "Si", "Si", "Si", "Si", "Si", "Si", "Si", "Si", "Si", "Si", "Si", "Si", "Si", "Si", "Si", "Si", "Si", "Si", "Si", "Si", "Si", "Si", "Si", "Si", "Nb", "Si", "Si", "Si", "Si", "Si", "Nb", "Nb", "Nb", "Nb", "Nb", "Nb", "Nb", "Nb", "Nb", "Sb", "Sb", "Sb", "Nb", "Nb", "Nb", "Sb", "Sb", "Sb", "Sb", "Sb", "Sb", "Nb", "Nb", "Nb", "Sb", "Sb", "Sb", "Nb", "Nb", "Nb", "Nb", "Nb", "Nb", "Nb", "Nb", "Nb", "Sb", "Sb", "Sb", "Nb", "Nb", "Nb", "Sb", "Sb", "Sb"], "cartesian_positions_angstrom": [[-2.595, 1.896, -18.073], [-2.599, 5.539, -18.065], [5.099, 3.702, -18.012], [-0.379, 3.738, -17.767], [-0.396, 7.341, -17.75], [7.326, 5.504, -17.748], [1.756, 1.956, -17.312], [1.723, 9.063, -17.161], [1.708, 5.581, -17.14], [-3.356, 3.753, -16.087], [4.312, 5.525, -16.024], [-3.401, 7.263, -15.936], [-0.852, 1.89, -15.63], [-0.915, 5.493, -15.525], [-0.873, 9.153, -15.52], [-5.876, 5.604, -15.176], [1.756, 3.703, -15.031], [1.642, 7.385, -14.62], [4.449, 3.672, -14.266], [4.358, 7.442, -14.254], [-3.468, 5.335, -14.043], [-1.654, 7.221, -13.805], [-1.444, 3.598, -13.542], [0.738, 9.618, -13.501], [3.135, 5.506, -13.486], [0.788, 1.787, -13.418], [6.232, 5.733, -13.423], [0.558, 5.342, -13.325], [1.988, 8.178, -11.963], [-3.676, 4.079, -11.782], [-1.923, 8.058, -11.573], [3.851, 4.072, -11.642], [1.875, 2.714, -11.511], [-1.831, 2.448, -11.426], [-0.195, 9.603, -11.397], [0.057, 4.136, -11.334], [1.946, 6.889, -9.817], [-3.792, 5.345, -9.736], [-1.96, 6.785, -9.599], [3.823, 5.414, -9.651], [-5.695, 6.749, -9.629], [0.014, 5.548, -9.529], [-7.646, 5.451, -9.499], [5.776, 6.725, -9.456], [1.956, 8.139, -7.776], [-3.842, 4.081, -7.736], [1.947, 2.693, -7.702], [-1.94, 8.174, -7.698], [0.037, 4.088, -7.676], [3.831, 4.092, -7.69], [-1.914, 2.753, -7.639], [0.025, 9.478, -7.649], [1.934, 6.81, -5.803], [-1.926, 6.797, -5.778], [-1.914, 1.353, -5.752], [1.93, 1.356, -5.767], [-3.847, 5.432, -5.791], [0.012, -0.008, -5.757], [0.014, 5.445, -5.761], [3.846, 5.445, -5.767], [-3.846, 4.08, -3.846], [0.0, 9.519, -3.846], [0.0, 4.08, -3.846], [3.846, 4.08, -3.846], [-1.923, 8.159, -3.846], [1.923, 2.72, -3.846], [1.923, 8.159, -3.846], [-1.923, 2.72, -3.846], [-1.923, 6.8, -1.923], [1.923, 1.36, -1.923], [1.923, 6.8, -1.923], [-1.923, 1.36, -1.923], [-7.693, 5.44, -1.923], [3.846, 5.44, -1.923], [-3.846, 5.44, -1.923], [0.0, 5.44, -1.923], [0.0, 9.519, 0.0], [3.846, 4.08, 0.0], [-3.846, 4.08, 0.0], [0.0, 4.08, 0.0], [1.923, 2.72, 0.0], [-1.923, 2.72, 0.0], [-1.923, 8.159, 0.0], [1.923, 8.159, 0.0], [1.923, 1.36, 1.923], [-1.923, 1.36, 1.923], [-1.923, 6.8, 1.923], [1.923, 6.8, 1.923], [3.846, 5.44, 1.923], [0.0, 5.44, 1.923], [-7.693, 5.44, 1.923], [-3.846, 5.44, 1.923], [3.846, 4.08, 3.846], [0.0, 4.08, 3.846], [0.0, 9.519, 3.846], [-3.846, 4.08, 3.846], [-1.923, 2.72, 3.846], [1.923, 8.159, 3.846], [1.923, 2.72, 3.846], [-1.923, 8.159, 3.846], [-1.903, 1.346, 5.762], [1.898, 6.816, 5.825], [1.907, 1.34, 5.74], [-1.935, 6.814, 5.79], [-0.016, 5.454, 5.783], [-3.856, 5.432, 5.745], [3.841, 5.469, 5.743], [-0.002, -0.031, 5.791], [-3.883, 3.949, 7.566], [1.924, 2.764, 7.602], [3.839, 4.096, 7.628], [-1.914, 2.696, 7.688], [-0.01, 4.08, 7.706], [-0.005, 9.538, 7.767], [-1.932, 8.176, 7.733], [1.858, 8.087, 7.85], [-3.823, 5.371, 9.355], [-5.642, 6.844, 9.467], [3.795, 5.477, 9.502], [-1.91, 6.715, 9.6], [-1.949, 1.377, 9.638], [-7.591, 5.501, 9.718], [-0.036, 5.24, 9.766], [1.923, 6.857, 9.965], [-4.294, 4.301, 11.353], [2.674, 2.307, 11.526], [0.935, 9.526, 11.559], [3.763, 4.416, 11.551], [-0.282, 7.163, 11.64], [-2.35, 2.237, 11.838], [-1.677, 9.307, 11.88], [-2.722, 6.103, 12.022], [-0.384, 4.266, 12.009], [-0.412, 0.539, 12.298], [2.543, 7.754, 12.743], [-5.499, 5.89, 13.201], [1.944, 4.015, 13.292], [4.81, 5.782, 13.57], [-2.891, 4.055, 13.599], [-3.017, 7.911, 13.66], [-0.475, 5.93, 14.016], [-0.424, 2.373, 13.997], [-0.316, 9.492, 14.066], [2.196, 6.02, 15.175], [-5.458, 3.971, 15.252], [2.094, 2.256, 15.432], [-3.435, 5.913, 15.801], [4.27, 4.126, 15.846], [4.352, 7.668, 15.837], [-1.224, 7.719, 16.073], [6.562, 5.888, 16.064], [-1.218, 4.11, 16.076], [-4.644, 5.887, 18.336], [3.061, 7.702, 18.347], [3.03, 4.092, 18.353], [-2.41, 4.079, 18.622], [5.28, 5.89, 18.595], [-2.423, 7.717, 18.629], [-0.28, 9.523, 19.114], [-0.284, 5.908, 19.112], [-0.268, 2.258, 19.114], [-5.404, 4.081, 20.358], [2.276, 5.897, 20.368], [2.285, 2.258, 20.361], [-2.885, 2.27, 20.814], [4.805, 4.078, 20.823], [-2.895, 5.894, 20.822], [-0.366, 4.086, 21.27], [-0.382, 0.456, 21.29], [-0.373, 7.708, 21.295], [2.189, 4.071, 22.526], [-5.517, 5.895, 22.534], [2.188, 7.713, 22.532], [-3.368, 4.082, 23.008], [4.322, 5.891, 22.99], [-3.371, 7.702, 23.028], [-1.144, 2.278, 23.301], [-1.14, 9.514, 23.317], [-1.143, 5.892, 23.304]]}}], "notes_on_the_results": {"notes": ["the search could add or remove atoms at the chemical potentials given, as if from a reservoir, and the interface energy includes what that gained; had the two crystals been their only source, with pure elements left over, the same cells would give 1.11 J/m², or less if those elements reacted in turn"]}, "run_times": ["structure search with the learned potential PET-MAD (179 atoms): 792 s on 16 vCPUs (AMD EPYC).", "r²SCAN relaxation in our DFT code (179 atoms): 184 s on 16 vCPUs (AMD EPYC).", "r²SCAN single point in our DFT code (179 atoms): 1,773 s on 16 vCPUs (AMD EPYC)."]}